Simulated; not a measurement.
{"formula": "Tl2PaI4Br2", "space_group": "C2/m", "property": "effective masses", "method": {"name": "r²SCAN+rVV10 without spin–orbit coupling or phonons, as the bare bands' conductivity masses, averaged over each edge's carriers at 300 K", "program": "The DFT code and BoltzTraP2 26.3.1"}, "notes": ["A carrier's mass is the harmonic mean over directions.", "The distance to the next band is the least at one k-point, among the states within 0.1 eV of the edge.", "A density-of-states mass is that of one band with both spins which would hold as many carriers.", "The moments are held in their order, which a real crystal may have lost at 300 K. Another order, even of nearly the same energy, can halve or double a heavy mass.", "Values are capped at 50 mₑ. A heavier mass is only rough, and the interpolation's noise can make it far too light.", "In reality an actinide's 5f bands are much changed by spin–orbit coupling and by correlation, which are left out, so the figures for any edge that is made of them are only a rough guide.", "Coordinates of k are in the reciprocal axes of the conventional cell.", "The remaining notes are on the crystal's structure and ground state.", "Few compounds of Pa have been made, so a missing competing phase is likelier than usual.", "A partly filled 5f shell has several states in r²SCAN, and a calculation can end in one that is up to 0.1 eV per atom above the lowest, with another gap and another ranking of the magnetic orders.", "r²SCAN puts the filled 5f levels of protactinium too high and the empty ones too low, so the real gap may be much wider than r²SCAN's, as it was by 1.5 to 2 eV in our tests of three dioxides.", "With spin–orbit coupling a gap in r²SCAN+rVV10 is usually too narrow, so it needn't be nearer the real one than the gap without.", "r²SCAN+rVV10 can choose the wrong magnetic order, or give one to a crystal that really has none."], "caution": "Some of these results are doubtful; see the notes after them.", "values": {"electron_mass_mₑ": 5.6, "electron_masses_by_direction_mₑ": {"along b": 3.9, "at 10° from the normal to the ab plane": 5.3, "at 10° from a": 12}, "electron_density_of_states_mass_mₑ": 3.9, "effective_density_of_conduction_states_at_300_K_per_cm3": 2e+20, "conduction_bottom_at": "zone-boundary point k = (0, 0, 0.5)", "distance_to_the_next_conduction_band_of_its_spin_eV": 0.0, "distance_to_the_conduction_bottom_of_the_other_spin_eV": 0.42, "hole_mass_mₑ": "over 50", "hole_masses_by_direction_mₑ": {"along [10−1]": "over 50", "along b": "over 50", "at 21° from the normal to the ab plane": "over 50"}, "hole_density_of_states_mass_mₑ": 14, "effective_density_of_valence_states_at_300_K_per_cm3": 1.3e+21, "valence_top_at": "Γ", "distance_to_the_next_valence_band_of_its_spin_eV": 1.59, "distance_to_the_valence_top_of_the_other_spin_eV": 1.61}, "structure": {"cell": {"a": 13.355, "b": 8.182, "c": 8.182, "beta": 126.67}, "sites": [["Tl", "4i", 0.2402, 0, 0.734], ["Pa", "2a", 0, 0, 0], ["I", "8j", 0.0507, 0.2578, 0.3074], ["Br", "4i", 0.2498, 0, 0.1575]], "relaxed_in": "r²SCAN+rVV10", "starting_structure": "a calculated one from the Alexandria database"}, "ground_state": {"method": "r²SCAN+rVV10", "program": "dft", "energy_above_hull_meV_per_atom": 24, "magnetic_order": "ferromagnetic", "kind_of_order_is_decided_in_this_method": false}, "notes_on_the_results": {"notes": ["Holes, whose edge lies at Γ: 130 mₑ along [10−1], 160 along b and 300 at 21° from the normal to the ab plane, with a harmonic mean of 170. Their density-of-states mass, that of one band with both spins which would hold as many carriers as all their valleys do, is 14.0 mₑ. At the edge's own wavevector, the next band of its spin lies 1.59 eV lower. Among the states within 0.1 eV of the edge, that vertical distance is no smaller. The other spin's edge lies about 1.61 eV lower.", "HSE06 puts the conduction bottom at zone-boundary point k = (1, 0, 0), so the electrons' masses may differ from these.", "The gap of these bands, 1.06 eV, is well under HSE06's, 2.91, so their edges may be other states than the real ones, or have other shapes.", "The remaining notes are on the crystal's structure and ground state.", "The ground state's moments on protactinium are the spins alone, without the orbital moments that spin–orbit coupling brings. The real moments on protactinium, and their order, may be quite different, or they may vanish.", "The magnetic order is undecided, since the lowest states are too close to rank with confidence. The spins lie 7.8 Å or more apart and hardly couple, so they would be paramagnetic at all but the lowest temperatures.", "The gap depends on the order: in r²SCAN+rVV10 and on the same k-points, another state, with opposed spins and no net moment, has a gap that is 0.08 eV wider."], "on_the_method": {"known_error": "We have no test on magnets or on bands as narrow as its electrons' and holes', whose masses depend strongly on the functional, and whose real carriers often hop as small polarons."}}, "run_times": {"this_property": ["r²SCAN+rVV10 single point with band energies, 5 runs (9 atoms, 128 k-points, spin-polarised): from 26 s (bands at 291 k-points) to 56 s (bands at 320 k-points) on 16 vCPUs, summing to 3.2 min.", "BoltzTraP2, band interpolation and Boltzmann transport (9 atoms, 6 bands, 429 irreducible k-points): 5 s on 4 vCPUs (AMD EPYC).", "Together these used 51 vCPU-minutes."]}}